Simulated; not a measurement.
{"formula": "Ti2CrIr", "space_group": "P4/mmm", "property": "Bader charges", "method": {"name": "r²SCAN, with Bader's analysis of the density", "program": "our DFT code", "known_error": "In our tests on over 100 crystals, our DFT code's and VASP's mean charges of an element differed by 0.01 e in the median, and by about 0.3 e at most, in perchlorates, where our DFT code's match a calculation with all the electrons."}, "notes": ["A Bader charge is not an oxidation state: in a salt it's usually smaller, and in an alloy it also counts how the atoms share the space.", "Our own script averages the atoms' charges, and gives any maximum of the density on a bond between two like atoms of a non-metal or metalloid to those atoms.", "Electrons between the atoms, as in an electride, count as an atom's unless the density has a maximum there.", "The values leave out spin–orbit coupling.", "The remaining notes are on the crystal's structure and ground state.", "r²SCAN puts the magnetic metals Cr, Fe and Co too low in energy beside many of their compounds, so one that has been made can seem unstable, most of all where that element is among its competing phases.", "r²SCAN can give a metal moments that are too large, or that the real one lacks, and can choose the wrong order."], "caution": "The crystal's structure or ground state is in some doubt; see the notes after the results.", "values": {"mean_charges_e": {"Ti": 1.3, "Cr": -0.39, "Ir": -2.22}, "mean_basin_volumes_Å3": {"Ti": 9.7, "Cr": 15.1, "Ir": 23.3}}, "structure": {"cell": {"a": 4.369, "c": 3.028}, "sites": [["Ti", "2e", 0, 0.5, 0.5], ["Cr", "1a", 0, 0, 0], ["Ir", "1c", 0.5, 0.5, 0]], "relaxed_in": "r²SCAN", "starting_structure": "a calculated one from the Open Quantum Materials Database"}, "ground_state": {"method": "r²SCAN", "program": "our DFT code", "energy_above_hull_meV_per_atom": 18, "magnetic_order": "ferromagnetic"}, "notes_on_the_results": {"notes": ["The remaining notes are on the crystal's structure and ground state.", "Another structure of this formula, one from the Materials Project in space group Fm-3m, lies 11 meV per atom below the crystal."]}, "run_times": {"this_property": ["Our DFT code, r²SCAN single point with Bader charges (4 atoms, 3,564 k-points, spin-polarised): 90 s on 4 vCPUs (Intel Xeon)."]}}